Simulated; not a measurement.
{"formula": "Rb3Nb2AsSe11", "space_group": "Cc", "property": "relaxed structure and ground state", "method": {"name": "r²SCAN+D4", "program": "dft", "in_general": "The crystal is relaxed with density functional theory in a plane-wave PAW code, using r²SCAN+D4, with spin. That is r²SCAN, a meta-GGA functional, with the D4 correction for dispersion forces. DFT starts from a learned potential's guess (PET-MAD or PET-OMat) where that lies near the starting structure, and from the starting structure too where the guess goes far. A few collinear magnetic orders are tried wherever a moment survives, and the relaxation keeps the starting symmetry unless such an order lowers it. All this is at 0 K, for perfectly ordered crystals, without zero-point energy, spin–orbit coupling or a Hubbard U. D4 adds an attraction between pairs of atoms, whose strength goes by their elements, their numbers of neighbours and their estimated charges, and a term for triples. For many elements the pairs' strength can change abruptly with the number of neighbours, which put steps of up to 40 meV per atom in the energies of their measured crystals as we scaled the cells. Such steps turned up with Be, Na, Mg, K, Ca, Cr, Mn, Fe, Co, Ni, Rb, Sr, Tc, Ru, Pd, In, Sn, Cs, Ba, Eu, Re, Os, Tl and Pb, though seldom with some of them. Smaller ones, of up to about 7 meV per atom, also turned up with some of the other elements, most often Mo and W."}, "notes": ["The dispersion term of r²SCAN+D4 can change abruptly with an atom's number of neighbours. As we scaled measured crystals' cells, this put steps of up to 11 meV per atom in the energies of some with Rb. We didn't check this crystal or its elements' references for such a step. One could make its cell and energy wrong."], "values": {"volume_Å3_per_atom": 29.63, "density_g_per_cm3": 4.57, "formation_energy_eV_per_atom": -0.865, "band_gap_eV": 1.46, "least_direct_gap_eV": 1.53, "magnetic_order": "none"}, "structure": {"cell": {"a": 15.172, "b": 13.352, "c": 10.09, "beta": 99.74}, "sites": [["Rb", "4a", 0, 0.0675, 0], ["Rb", "4a", 0.1121, 0.4203, 0.7567], ["Rb", "4a", 0.2486, 0.0776, 0.6701], ["Nb", "4a", 0.199, 0.2286, 0.2738], ["Nb", "4a", 0.3828, 0.2959, 0.0883], ["As", "4a", 0.4638, 0.1578, 0.8241], ["Se", "4a", 0.0328, 0.1675, 0.6746], ["Se", "4a", 0.089, 0.3086, 0.0781], ["Se", "4a", 0.1171, 0.3431, 0.4298], ["Se", "4a", 0.1306, 0.0803, 0.3314], ["Se", "4a", 0.2037, 0.2057, 0.0164], ["Se", "4a", 0.297, 0.4617, 0.0264], ["Se", "4a", 0.3048, 0.4053, 0.2483], ["Se", "4a", 0.3289, 0.2528, 0.4786], ["Se", "4a", 0.3672, 0.1636, 0.2938], ["Se", "4a", 0.3958, 0.3184, 0.8319], ["Se", "4a", 0.3954, 0.1019, 0.0131]], "relaxed_in": "r²SCAN+D4", "starting_structure": "a measured one from the Crystallography Open Database", "before_relaxation": {"space_group": "Cc", "cell": {"a": 15.111, "b": 13.242, "c": 10.041, "beta": 99.77}, "sites": [["Rb", "4a", 0, 0.0679, 0], ["Rb", "4a", 0.1149, 0.4234, 0.7541], ["Rb", "4a", 0.2502, 0.0785, 0.6734], ["Nb", "4a", 0.2013, 0.2259, 0.2726], ["Nb", "4a", 0.3851, 0.2929, 0.0881], ["As", "4a", 0.4683, 0.157, 0.822], ["Se", "4a", 0.0344, 0.1689, 0.6731], ["Se", "4a", 0.0906, 0.3072, 0.0764], ["Se", "4a", 0.1208, 0.3407, 0.4305], ["Se", "4a", 0.131, 0.0796, 0.3308], ["Se", "4a", 0.2054, 0.2043, 0.0143], ["Se", "4a", 0.2986, 0.4602, 0.025], ["Se", "4a", 0.3064, 0.4039, 0.2467], ["Se", "4a", 0.3319, 0.2492, 0.4788], ["Se", "4a", 0.3697, 0.1599, 0.2932], ["Se", "4a", 0.3976, 0.3171, 0.8299], ["Se", "4a", 0.4001, 0.0993, 0.0108]]}}, "measured": ["Measured at an unlisted temperature: a = 15.111 Å, b = 13.242 Å, c = 10.041 Å and β = 99.77° (Do and Kanatzidis, Journal of Alloys and Compounds 381, 41, 2004; COD 1536471). The relaxed volume is 1.7% larger. In the measured cell, the relaxed fractional coordinates put every atom within 0.06 Å of its measured place."], "notes_on_the_results": {"notes": ["Relaxed Rb₃Nb₂AsSe₁₁: space group Cc, 34 atoms in the primitive cell, 29.63 Å³ per atom, 4.57 g/cm³", "Neighbours: Rb1 has 11 Se at 3.44 to 4.22 Å and 2 Nb at 4.20 and 4.31 Å [1 more Se at 4.46 Å]. Rb2 has 10 Se at 3.47 to 4.03 Å and 1 As at 4.01 Å [1 more Se at 4.24 Å]. Rb3 has 10 Se at 3.36 to 4.10 Å and 1 As at 3.54 Å [2 more Se at 4.56 to 4.61 Å]. Nb1 has 7 Se at 2.35 to 2.89 Å [distorted NbSe₇ pentagonal bipyramid]. Nb2 has 7 Se at 2.35 to 2.95 Å [distorted NbSe₇ pentagonal bipyramid]. As has 3 Se (2 at 2.39 and 1 at 2.44 Å) and 2 Rb at 3.54 and 4.01 Å. Se1 and Se4 have 1 Nb at 2.35 Å and 4 Rb at 3.36 to 3.66 Å. Se2 has 1 Se at 2.38 Å, 1 Nb at 2.59 Å (Se–Se–Nb 64°) and 3 Rb (1 at 3.53, 1 at 3.64 and 1 at 4.03 Å). Se3 has 1 As at 2.39 Å, 1 Nb at 2.65 Å (As–Se–Nb 105°) and 2 Rb at 3.47 and 3.60 Å. Se5 has 1 Se at 2.38 Å, 2 Nb at 2.63 and 2.95 Å and 4 Rb at 3.58 to 4.10 Å. Se6 and Se8 have 1 Se at 2.35 to 2.37 Å, 1 Nb at 2.59 to 2.62 Å (Se–Se–Nb 63 to 64°) and 2 Rb at 3.39 to 3.61 Å. Se7 and Se9 have 1 Se at 2.35 to 2.37 Å, 2 Nb at 2.61 to 2.89 Å and 2 Rb at 3.58 to 3.96 Å. Se10 and Se11 have 1 As at 2.39 to 2.44 Å, 1 Nb at 2.64 to 2.72 Å (As–Se–Nb 89 to 92°) and 3 Rb at 3.77 to 4.22 Å. The shortest Nb–Nb distance is 3.72 Å.", "Formation energy: −0.865 eV per atom, from bcc Rb (space group Im-3m), bcc Nb (space group Im-3m), grey As (space group R-3m) and trigonal Se (space group P3_121).", "Magnetism: no moments survive from a start with parallel spins.", "Band gap (r²SCAN+D4): 1.46 eV, indirect, from Γ to a point near k = (0.89, 0, −0.56). The least direct gap is 1.53 eV, at a point near k = (0.74, 0, 0.41). Here k is in the reciprocal axes of the conventional cell."]}, "run_times": {"this_calculation": ["The learned potential PET-MAD, first guess at the structure, which DFT may not use (34 atoms): 11 s on 4 vCPUs (AMD EPYC).", "r²SCAN+D4 single point, 2 runs (34 atoms): 22 s (12 k-points, spin-polarised) and 61 s (48 k-points) on 16 vCPUs.", "r²SCAN+D4 relaxation (34 atoms, 12 k-points, 10 steps): 73 s on 16 vCPUs (AMD EPYC).", "r²SCAN+D4 single point with band energies, 3 runs (34 atoms, 12 k-points): from 51 s (bands at 15 k-points) to 76 s (bands at 49 k-points) on 16 vCPUs, summing to 3.0 min.", "Together these used 91 vCPU-minutes."]}}